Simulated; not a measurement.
{"material": "P6/mmm YGa₂(10-11) on P2₁/m ZrTe₃(001)", "family": "joints between two conductors", "design": {"substrate": "ZrTe3", "film": "YGa2", "fit": 1}, "method": "One abrupt interface between two stoichiometric slabs in vacuum, at 0 K, with the film strained to the substrate. Indices are on the axes of each space group's standard setting. Each crystal was relaxed beforehand in r²SCAN+rVV10 in VASP. The learned potential PET-MAD ranked its faces and endings, and with D3 chose the arrangement, and but for magnetic metals and some other magnets set the film's thinning and inner displacements and each slab's far face, which DFT holds as they are. r²SCAN+rVV10 in our DFT code (PAW, 480 eV, dipole correction) relaxed up to 6 Å on each side of the interface, and the same atoms of each slab alone, for up to three pairs of endings. The values are those of the pair with the highest work of separation less the cost of its two cuts, which is the potential's less what the bare slabs gain in DFT.", "check_against_measurements": {"summary": "The works were compared with published values for 30 pairs. The 6 pairs of solid elements, whose values rest on estimated surface energies, were 0.27 J/m² off (root mean square), but the 24 of a metal on a carbide, nitride or boride, mostly measured as liquid drops and then raised by 28% (the median by which the solid metals' calculated surface energies exceed their liquids' measured surface tensions), were 1.3 J/m² too high on average, and their differences hardly beat predicting none (1.15 against 1.26 J/m²). The work functions of 41 faces, nearly all of elements, were 0.31 eV off, and 0.11 eV too low on average. Works between other compounds, and the distance, are unchecked. About a fifth of the library was added after this comparison: most of its magnets, ordered alloys and semimetals, every crystal of over 24 atoms, and those with Pr, Nd or a noble gas.", "properties": {"work of separation": {"bar": "missed, with an error in a change of 1.18 J/m², against a bar of 0.45 and 1.44 for predicting no change", "least_change_taken_as_resolved": "1.45 J/m²"}, "contact potential": {"bar": "missed, with an error in a change of 0.41 eV, against a bar of 0.30 and 0.82 for predicting no change", "least_change_taken_as_resolved": "0.45 eV"}}}, "warnings": ["Nothing tests how far the two crystals would react in time, or whether this interface could be grown. Other faces, endings or oxygen contents can give very different values."], "substrate": {"formula": "ZrTe3", "space_group": "P2_1/m", "lattice_lengths_A": [5.916, 3.972, 10.22], "face": "(001)", "cells_in_the_ending": 1, "outer_planes_before_relaxing": "Te₂, Zr at 1.7 Å, Te at 2.9 Å", "on_the_relaxed_bare_face": "each element's outermost atom lies at a depth of 0.0 Å for Te and 1.7 Å for Zr", "bare_work_function_eV": 4.88}, "film": {"formula": "YGa2", "space_group": "P6/mmm", "lattice_lengths_A": [4.164, 4.164, 4.111], "face": "(10-11)", "cells_in_the_ending": 1, "outer_planes_before_relaxing": "Ga, Y at 0.5 Å, Ga at 0.9 Å, Ga at 2.7 Å", "on_the_relaxed_bare_face": "each element's outermost atom lies at a depth of 0.0 Å for Ga and 0.4 Å for Y", "note": "The lattice lengths are the unstrained crystal's, and the bare levels the strained film's.", "bare_work_function_eV": 4.16}, "fit": "4 cells of YGa₂(10-11) on 4 of ZrTe₃(001), with [11-2-3] along [100], in 94.0 Å² and 124 atoms; the film is strained by +2.1% and +1.1% in the plane and −0.8% along its normal", "values": {"work_of_separation_J_per_m2": 1.0, "shortest_distance_across_A": 2.72, "contact_potential_eV": -0.72}, "standard_errors": {}, "definitions": {"work_of_separation_J_per_m2": "The energy to part the interface into two relaxed slabs, with the film still strained.", "shortest_distance_across_A": "The shortest distance between an atom of the substrate and one of the film.", "contact_potential_eV": "The film's work function less the substrate's, on the bare faces that join."}, "search": ["the learned potential PET-MAD, with D3's dispersion, relaxed 32 placings, and has a work of separation of 1.09 J/m² for this one", "ZrTe₃ ends, before relaxing and in one cell of its face, in Te₂, Zr at 1.7 Å, Te at 2.9 Å", "YGa₂ ends, before relaxing and in one cell of its face, in Ga, Y at 0.5 Å, Ga at 0.9 Å, Ga at 2.7 Å"], "other_endings": [], "bonding": "shortest distance across 2.72 Å (Ga–Te, the film's atom first); contacts within 1.17 times their covalent radii and 0.7 Å of both atoms' shortest: Ga–Te 4.3 per nm² at 2.72–2.87 Å, Y–Te 6.4 per nm² at 3.09–3.44 Å", "structure": {"cell_A": [[0.0, 5.916, 0.0], [-15.887, 0.0, 0.0], [0.0, 0.0, 44.8]], "symbols": "Te Te Zr Te Te Zr Te Te Te Te Zr Te Te Zr Te Te Te Te Zr Te Te Zr Te Te Te Te Zr Te Te Zr Te Te Te Te Zr Te Te Zr Te Te Te Te Zr Te Te Zr Te Te Te Te Zr Te Te Zr Te Te Te Te Zr Te Te Zr Te Te Ga Y Ga Ga Y Ga Ga Y Ga Ga Y Ga Ga Y Ga Ga Y Ga Ga Y Ga Ga Y Ga Ga Y Ga Ga Y Ga Ga Y Ga Ga Y Ga Ga Y Ga Ga Y Ga Ga Y Ga Ga Y Ga Ga Y Ga Ga Y Ga Ga Y Ga Ga Y Ga", "substrate_atoms": 64, "positions_from_the_learned_potential_A": [[-10.92, 1.0, 6.96], [-10.92, 3.79, 7.01], [-8.94, 2.37, 8.68], [-8.94, 5.34, 9.82], [-10.92, 2.37, 10.88], [-10.92, 5.33, 12.02], [-8.94, 3.91, 13.69], [-8.94, 0.79, 13.76], [-10.92, 2.37, 17.06], [-10.92, 5.16, 17.13], [-8.94, 3.75, 18.8], [-8.93, 0.78, 19.96], [-10.92, 3.73, 21.0], [-10.9, 0.78, 22.15], [-8.95, 5.18, 23.86], [-8.91, 2.2, 23.84], [-6.95, 1.0, 6.96], [-6.95, 3.79, 7.01], [-4.96, 2.37, 8.68], [-4.96, 5.34, 9.82], [-6.95, 2.37, 10.88], [-6.95, 5.33, 12.02], [-4.96, 3.91, 13.69], [-4.96, 0.79, 13.76], [-6.95, 2.37, 17.06], [-6.95, 5.16, 17.13], [-4.96, 3.75, 18.8], [-4.96, 0.8, 19.96], [-6.96, 3.74, 20.99], [-6.95, 0.78, 22.13], [-4.99, 5.21, 23.76], [-4.95, 2.26, 23.82], [-2.98, 1.0, 6.96], [-2.98, 3.79, 7.01], [-0.99, 2.37, 8.68], [-0.99, 5.34, 9.82], [-2.98, 2.37, 10.88], [-2.98, 5.33, 12.02], [-0.99, 3.91, 13.69], [-0.99, 0.79, 13.76], [-2.98, 2.37, 17.06], [-2.98, 5.16, 17.13], [-0.99, 3.75, 18.8], [-1.0, 0.8, 19.97], [-2.98, 3.75, 21.0], [-2.98, 0.81, 22.15], [-0.96, 5.26, 23.83], [-0.98, 2.29, 23.87], [-14.89, 1.0, 6.96], [-14.89, 3.79, 7.01], [-12.91, 2.37, 8.68], [-12.91, 5.34, 9.82], [-14.89, 2.37, 10.88], [-14.89, 5.33, 12.02], [-12.91, 3.91, 13.69], [-12.91, 0.79, 13.76], [-14.89, 2.37, 17.06], [-14.89, 5.16, 17.13], [-12.91, 3.75, 18.8], [-12.89, 0.79, 19.96], [-14.91, 3.75, 21.0], [-14.88, 0.79, 22.12], [-12.9, 5.25, 23.8], [-12.93, 2.29, 23.77], [-3.48, 0.66, 37.84], [-4.74, 3.94, 37.45], [-5.87, 1.0, 37.23], [-2.47, 3.96, 35.28], [-3.64, 1.1, 34.79], [-4.76, 4.03, 34.38], [-5.34, 5.55, 32.59], [-2.51, 4.07, 32.15], [-3.64, 1.12, 31.7], [-4.2, 2.57, 29.85], [-5.36, 5.59, 29.41], [-2.58, 4.28, 29.12], [-3.08, 5.4, 26.98], [-0.31, 4.1, 26.7], [-5.47, 5.73, 26.4], [-7.45, 5.09, 37.84], [-8.71, 2.46, 37.45], [-9.84, 5.44, 37.23], [-6.44, 2.49, 35.28], [-7.61, 5.54, 34.79], [-8.73, 2.56, 34.38], [-9.31, 4.07, 32.59], [-6.48, 2.59, 32.15], [-7.61, 5.55, 31.7], [-8.18, 1.09, 29.84], [-9.29, 4.11, 29.48], [-6.55, 2.77, 29.12], [-7.04, 3.92, 27.0], [-4.26, 2.57, 26.84], [-9.45, 4.4, 26.57], [-11.42, 3.61, 37.84], [-12.68, 0.98, 37.45], [-13.82, 3.96, 37.23], [-10.41, 1.01, 35.28], [-11.58, 4.06, 34.79], [-12.7, 1.08, 34.38], [-13.29, 2.59, 32.59], [-10.45, 1.12, 32.15], [-11.58, 4.08, 31.7], [-12.13, 5.53, 29.84], [-13.3, 2.61, 29.44], [-10.52, 1.34, 29.1], [-11.02, 2.52, 26.98], [-8.23, 1.16, 26.71], [-13.45, 2.81, 26.43], [-15.39, 2.14, 37.84], [-0.77, 5.42, 37.45], [-1.9, 2.48, 37.23], [-14.38, 5.44, 35.28], [-15.55, 2.58, 34.79], [-0.79, 5.51, 34.38], [-1.37, 1.11, 32.59], [-14.42, 5.55, 32.15], [-15.55, 2.6, 31.7], [-0.24, 4.04, 29.84], [-1.36, 1.15, 29.46], [-14.48, 5.7, 29.14], [-14.98, 0.99, 27.08], [-12.23, 5.6, 26.81], [-1.48, 1.33, 26.5]], "relaxed_positions_A": [[-10.92, 1.0, 6.96], [-10.92, 3.79, 7.01], [-8.94, 2.37, 8.68], [-8.94, 5.34, 9.82], [-10.92, 2.37, 10.88], [-10.92, 5.33, 12.02], [-8.94, 3.91, 13.69], [-8.94, 0.79, 13.76], [-10.92, 2.37, 17.06], [-10.92, 5.16, 17.13], [-8.94, 3.75, 18.8], [-8.92, 0.79, 19.95], [-10.92, 3.75, 20.98], [-10.9, 0.81, 22.14], [-8.95, 5.22, 23.82], [-8.93, 2.26, 23.8], [-6.95, 1.0, 6.96], [-6.95, 3.79, 7.01], [-4.96, 2.37, 8.68], [-4.96, 5.34, 9.82], [-6.95, 2.37, 10.88], [-6.95, 5.33, 12.02], [-4.96, 3.91, 13.69], [-4.96, 0.79, 13.76], [-6.95, 2.37, 17.06], [-6.95, 5.16, 17.13], [-4.96, 3.75, 18.8], [-4.96, 0.8, 19.96], [-6.97, 3.75, 20.99], [-6.96, 0.79, 22.14], [-4.96, 5.19, 23.7], [-4.95, 2.26, 23.8], [-2.98, 1.0, 6.96], [-2.98, 3.79, 7.01], [-0.99, 2.37, 8.68], [-0.99, 5.34, 9.82], [-2.98, 2.37, 10.88], [-2.98, 5.33, 12.02], [-0.99, 3.91, 13.69], [-0.99, 0.79, 13.76], [-2.98, 2.37, 17.06], [-2.98, 5.16, 17.13], [-0.99, 3.75, 18.8], [-1.0, 0.8, 19.95], [-2.98, 3.76, 20.98], [-2.98, 0.82, 22.13], [-0.97, 5.29, 23.83], [-0.95, 2.31, 23.8], [-14.89, 1.0, 6.96], [-14.89, 3.79, 7.01], [-12.91, 2.37, 8.68], [-12.91, 5.34, 9.82], [-14.89, 2.37, 10.88], [-14.89, 5.33, 12.02], [-12.91, 3.91, 13.69], [-12.91, 0.79, 13.76], [-14.89, 2.37, 17.06], [-14.89, 5.16, 17.13], [-12.91, 3.75, 18.8], [-12.89, 0.79, 19.94], [-14.9, 3.74, 20.98], [-14.87, 0.78, 22.11], [-12.89, 5.23, 23.75], [-12.93, 2.28, 23.73], [-3.5, 0.63, 37.82], [-4.76, 3.91, 37.43], [-5.9, 0.97, 37.21], [-2.49, 3.94, 35.26], [-3.66, 1.08, 34.77], [-4.78, 4.01, 34.36], [-5.37, 5.52, 32.57], [-2.53, 4.05, 32.13], [-3.66, 1.09, 31.68], [-4.23, 2.56, 29.85], [-5.36, 5.56, 29.4], [-2.55, 4.14, 29.04], [-3.12, 5.51, 27.12], [-0.31, 4.09, 26.67], [-5.44, 5.7, 26.33], [-7.47, 5.07, 37.82], [-8.73, 2.43, 37.43], [-9.87, 5.41, 37.21], [-6.46, 2.46, 35.26], [-7.63, 5.51, 34.77], [-8.76, 2.53, 34.36], [-9.34, 4.04, 32.57], [-6.5, 2.57, 32.13], [-7.63, 5.53, 31.68], [-8.19, 1.08, 29.83], [-9.32, 4.05, 29.46], [-6.54, 2.68, 29.04], [-7.07, 3.99, 27.06], [-4.29, 2.58, 26.81], [-9.47, 4.4, 26.51], [-11.44, 3.59, 37.82], [-12.7, 0.95, 37.43], [-13.84, 3.93, 37.21], [-10.44, 0.98, 35.26], [-11.6, 4.03, 34.77], [-12.73, 1.05, 34.36], [-13.31, 2.56, 32.57], [-10.47, 1.09, 32.13], [-11.6, 4.05, 31.68], [-12.17, 5.53, 29.85], [-13.3, 2.57, 29.44], [-10.48, 1.18, 28.99], [-11.09, 2.66, 27.16], [-8.21, 1.15, 26.6], [-13.45, 2.81, 26.36], [-15.42, 2.11, 37.82], [-0.79, 5.39, 37.43], [-1.92, 2.45, 37.21], [-14.41, 5.42, 35.26], [-15.58, 2.55, 34.77], [-0.81, 5.49, 34.36], [-1.39, 1.08, 32.57], [-14.44, 5.52, 32.13], [-15.58, 2.57, 31.68], [-0.25, 4.03, 29.84], [-1.4, 1.1, 29.43], [-14.48, 5.59, 29.03], [-15.03, 1.09, 27.16], [-12.27, 5.6, 26.75], [-1.49, 1.31, 26.42]], "largest_force_eV_per_A": 0.028}, "run_times": ["structure search with the learned potential PET-MAD and D3 (124 atoms): 110 s on 16 vCPUs (Intel Xeon).", "r²SCAN+rVV10 relaxation of a slab in our DFT code, 3 runs (60 to 124 atoms): 106 to 646 s each on 16 vCPUs (AMD EPYC, Intel Xeon).", "r²SCAN+rVV10 single point of a slab in our DFT code, 3 runs (60 to 124 atoms): 25 to 270 s each on 16 vCPUs (AMD EPYC)."]}